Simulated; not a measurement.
{"property": "cleavage", "host": "Co", "host_structure": "hcp", "plane": "(0 0 0 1)", "series": ["The cleavage of hcp Co", "The cleavage of hcp crystals on (0 0 0 1)"], "definition": "The work of separation is the energy to part the crystal at a cut, per unit area, and so is the sum of the two new faces' energies. The rigid one moves the two sides apart with no atom relaxed, and the traction is its slope with the opening. The cut is the one with the lowest relaxed work that was found in the plane's own cell, and the lowest work also counts any wider cell that was searched. Griffith's toughness is the stress intensity at which a sharp mode-I crack on this plane releases the lowest work, by anisotropic elasticity in plane strain. It is given as a range over the directions of the crack's front. It leaves out lattice trapping and plastic flow, so a ductile metal's real toughness is far higher. The z axis is the plane's normal, so a slab's upper face is (0 0 0 1).", "method": "PBEsol in VASP 6.6.1 (a patched build), on 8 atoms that are 15.9 Å thick, in a cell of 2.46 × 2.46 Å at 60°, with about 12.5 Å of vacuum once they're apart. The learned potential PET-OMat ranked 1 cut of the plane's own cell, and searched the lowest for other forms, in 32 relaxations from shakes and bursts of heat. It searched 1 doubled cell and the 2×2 one likewise, for reconstructions and stepped cuts, in 179 more. PBEsol then relaxed the starts that are listed, and every value and structure here is DFT's. No atom was added or removed, and a reconstruction of a longer period would be missed. Proposed forms in which a layer peels off, or a whole dense plane of a clean face slides onto other sites, were left out, since in a metastable crystal they begin another phase. The slab's middle, with 2 of its atoms, was held as in the crystal. The rest was relaxed on 192 k-points, and the energy is on 529 k-points, with Methfessel–Paxton smearing of 0.16 eV and, where its faces differ, a dipole correction. A relaxation had that only if the slab has a gap and its two vacuum levels differ by over 1 eV. The closed cell has the same points in the plane, and its cut was opened by lengthening its third vector, with fewer points along that as it opens, which can move the curve's tail by up to 3% of the work. All values are from plane waves to 600 eV and the PAW dataset Co_sv_GW. Stresses were corrected for the basis's Pulay stress. The runs had collinear spin, from a ferromagnetic start. r²SCAN, RPBE and r²SCAN+rVV10 repeated the key energies, and the traction at PBEsol's peak, as single points on its structures, strained to their own lattices, but for r²SCAN+rVV10, which is on r²SCAN's. The other functionals had the starting moments of PBEsol's magnetic states, and tried no others. Bader's charges are from critic2. Neighbours are listed out to 2.98 Å, or to 1.22 times the nearest one's distance if that is more, and gaps are those on the k-mesh. There is no spin–orbit coupling, zero-point motion or temperature.", "known_errors": "The main method missed its check against published measurements, most of them taken from abstracts or at second hand: Griffith's toughness was off by 64% (1.3 MPa√m) at the median of 12 measured planes of metallic crystals, and too low in 9, as plastic flow adds to the real one, and the order was right in 60% of the pairs whose measurements differ by over 30%. The plane of lowest toughness was one that is seen to cleave most readily in 36 of 47 crystals. In a sample of planes, a finer k-mesh or a thicker slab moved the work by under 1%, but by 3% where a face reconstructs deeply. Single points in a second code, our DFT code, on the same structures gave most works within 2%, and all within about 4%. With dispersion a slab still attracts its images: twice the vacuum raised such functionals' works by up to 0.013 J/m², which is 3% of a layered crystal's. A harder search of the wider cells was then added wherever a wider form competes, except in metallic elements, but such a plane may have a still lower one. The traction is that of the cut of the lowest rigid work, and on the learned potential another cut's peak is over 10% lower in 4% of planes. r²SCAN overstates ferromagnetic metals' moments, so PBEsol is the main method here.", "rigid_work_of_separation_J_per_m2": {"PBEsol": 5.15, "r2SCAN": 4.56, "RPBE": 3.86, "r2SCAN+rVV10": 5.26}, "relaxed_work_of_separation_J_per_m2": {"PBEsol": 5.08, "r2SCAN": 4.39, "RPBE": 3.78, "r2SCAN+rVV10": 5.08}, "agreement_on_the_lowest_work": "The methods span 1.3 J/m², or 28% of their mean size.", "peak_traction_GPa": {"PBEsol": 36.3, "r2SCAN": 34.6, "RPBE": 28.7, "r2SCAN+rVV10": 36.6}, "agreement_on_the_traction": "The methods span 7.9 GPa, or 23% of their mean size.", "opening_at_the_peak_PBEsol_ang": 0.54, "Griffith_toughness_PBEsol_MPa_sqrt_m": [1.38, 1.38], "stiffness_along_the_normal_PBEsol_GPa": 471, "cut": {"bonds_broken_in_the_cell": "3 Co–Co of 2.44 Å", "outermost_atoms": "1 Co on both faces", "gap_between_its_atomic_planes_ang": 1.98, "bonds_broken_per_nm2": 57.4, "rigid_work_per_broken_bond_PBEsol_eV": 0.56}, "perfect_crystal_PBEsol": {"space_group": "P6_3/mmc (194)", "conventional_cell_to_which_the_indices_refer": {"a_ang": 2.457, "c_ang": 3.969, "gamma": 120.0}, "atoms": [{"element": "Co", "neighbours_ang": "6 Co at 2.439, 6 Co at 2.457", "bader_charge_e": 0.0, "moment_muB": 1.63}]}, "rigid_opening_PBEsol": {"columns": ["opening_ang", "energy_J_per_m2", "traction_GPa", "largest_moment_muB"], "rows": ["0 | 0.0 | 0.08 | 1.63", "0.15 | 0.18 | 21.1 | 1.67", "0.3 | 0.588 | 31.4 | 1.7", "0.45 | 1.1 | 35.7 | 1.73", "0.54 | 1.427 | 36.3 | 1.74", "0.6 | 1.645 | 36.1 | 1.75", "0.8 | 2.342 | 32.9 | 1.76", "1.05 | 3.091 | 26.7 | 1.76", "1.4 | 3.876 | 18.2 | 1.77", "1.9 | 4.554 | 9.46 | 1.76", "2.6 | 4.974 | 3.18 | 1.75", "3.6 | 5.128 | 0.42 | 1.75", "apart | 5.153 | – | 1.75"]}, "starts_on_the_coarser_mesh_PBEsol": [{"start": "the rigid cut", "work_J_per_m2": 5.08, "ended": "as the one given"}, {"start": "a shake of the best", "work_J_per_m2": 5.08}], "relaxed_slab_PBEsol": {"work_function_eV": 5.14, "moment_muB_per_cell": 12.82, "outermost_atoms_of_either_face": [{"element": "Co", "depth_ang": 0.0, "moved_outwards_ang": -0.04, "moved_sideways_ang": 0.0, "neighbours_ang": "3 Co at 2.395, 6 Co at 2.457", "bader_charge_e": -0.02, "moment_muB": 1.73}, {"element": "Co", "depth_ang": 1.93, "moved_outwards_ang": 0.02, "moved_sideways_ang": 0.0, "neighbours_ang": "3 Co at 2.395, 9 Co at 2.460", "bader_charge_e": 0.02, "moment_muB": 1.66}], "structure": {"cell_ang": [[2.457, 0.0, 0.0], [1.229, 2.128, 0.0], [0.0, 0.0, 26.4]], "atoms_ang": ["Co -1.229 -0.709 6.289", "Co -1.229 0.709 8.218", "Co -1.229 -0.709 10.235", "Co -1.229 0.709 12.203", "Co -1.229 -0.709 14.188", "Co -1.229 0.709 16.156", "Co -1.229 -0.709 18.173", "Co -1.229 0.709 20.102"]}}, "run_times": ["PBEsol relaxation of the crystal, in VASP (2 atoms): 621 s on 16 vCPUs (AMD EPYC).", "a search of cuts and their faces on the learned potential PET-OMat (8 atoms): 59 s on 16 vCPUs (Intel Xeon).", "PBEsol relaxation of a slab, in VASP (8 atoms): 308 s on 16 vCPUs (AMD EPYC).", "PBEsol relaxation of a slab, from a shake, in VASP (8 atoms): 1,127 s on 16 vCPUs (AMD EPYC).", "PBEsol single point of the closed cell, in VASP (8 atoms): 197 s on 16 vCPUs (Intel Xeon).", "PBEsol single point of a slab, in VASP, 2 runs (8 atoms): 273 to 291 s each on 16 vCPUs (AMD EPYC).", "PBEsol single point of a partly opened cut, in VASP, 11 runs (8 atoms): 272 to 656 s each on 16 vCPUs (AMD EPYC, Intel Xeon).", "r²SCAN relaxation of the crystal, in VASP (2 atoms): 538 s on 16 vCPUs (AMD EPYC).", "r²SCAN single point of the closed cell, in VASP (8 atoms): 532 s on 16 vCPUs (AMD EPYC).", "r²SCAN single point of a slab, in VASP, 2 runs (8 atoms): 422 to 452 s each on 16 vCPUs (Intel Xeon).", "r²SCAN single point of a partly opened cut, in VASP (8 atoms): 833 s on 16 vCPUs (Intel Xeon).", "RPBE relaxation of the crystal, in VASP (2 atoms): 219 s on 16 vCPUs (AMD EPYC).", "RPBE single point of the closed cell, in VASP (8 atoms): 280 s on 16 vCPUs (AMD EPYC).", "RPBE single point of a slab, in VASP, 2 runs (8 atoms): 302 to 319 s each on 16 vCPUs (AMD EPYC).", "RPBE single point of a partly opened cut, in VASP (8 atoms): 473 s on 16 vCPUs (AMD EPYC).", "r²SCAN+rVV10 single point of the closed cell, in VASP (8 atoms): 490 s on 16 vCPUs (AMD EPYC).", "r²SCAN+rVV10 single point of a slab, in VASP, 2 runs (8 atoms): 800 to 802 s each on 16 vCPUs (AMD EPYC).", "r²SCAN+rVV10 single point of a partly opened cut, in VASP (8 atoms): 890 s on 16 vCPUs (Intel Xeon).", "a search of faces in a wider cell on the learned potential PET-OMat, 2 runs (16 to 32 atoms): 95 to 263 s each on 16 vCPUs (AMD EPYC).", "PBEsol phonons and stiffness of the unstrained crystal, in VASP (36 atoms): 15,939 s on 32 vCPUs (Intel Xeon)."]}